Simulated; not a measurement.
{"formula": "LaNi2Al", "space_group": "Pmmn", "property": "plasma frequency and Fermi velocity", "method": {"name": "r²SCAN", "program": "The DFT code and BoltzTraP2 26.3.1", "known_error": "In our tests on 28 metals, its plasma frequencies missed the measured ones by 13% in the median and were mostly too high, most of all in the magnets Fe and FeSn, at 1.7 and 2.6 times the measured."}, "notes": ["BoltzTraP2 interpolated the bands from 4351 irreducible k-points. The sums over the Fermi surface are at 300 K, without spin–orbit coupling. The plasma frequency is Drude's, unscreened. All electrons are taken to have one mean free path λ, which isn't calculated. Correlations that make electrons heavier are left out."], "values": {"plasma_frequency_eV": 3.36, "rms_fermi_velocity_1e5_m_per_s": 4.03, "resistivity_times_mean_free_path_1e-16_ohm_m2": 19.0, "lowest_plasma_frequency_eV": 2.26, "highest_plasma_frequency_eV": 3.84, "resistivity_times_mean_free_path_along_best_axis_1e-16_ohm_m2": 14.1, "resistivity_times_mean_free_path_along_worst_axis_1e-16_ohm_m2": 37.0}, "structure": {"origin_choice": 2, "cell": {"a": 4.218, "b": 6.596, "c": 5.32}, "sites": [["La", "2a", 0.25, 0.25, 0.1444], ["Ni", "4e", 0.25, 0.061, 0.6208], ["Al", "2b", 0.25, 0.75, 0.3748]], "relaxed_in": "r²SCAN", "starting_structure": "a calculated one from the Alexandria database"}, "ground_state": {"method": "r²SCAN", "program": "dft", "energy_above_hull_meV_per_atom": 7, "magnetic_order": "none"}, "notes_on_the_results": {"notes": ["The plasma frequency is 3.84 eV along a, 3.74 along b and 2.26 along c, with a root mean square of 3.36. On their own k-mesh, these sums have 0.49 states per eV and atom at the Fermi level.", "The resistivity times λ is 14.1 × 10⁻¹⁶ Ω m² along a, 16.8 along b and 37.0 along c, with a harmonic mean of 19.0.", "The remaining notes are on the crystal's structure and ground state.", "The crystal lies 7 meV per atom above another structure of this formula, one from Alexandria in space group R-3m."]}, "run_times": {"this_property": ["r²SCAN single point with band energies (8 atoms, 300 k-points, bands at 96 k-points): 22 s on 4 vCPUs (Intel Xeon).", "r²SCAN single point with band energies, 12 runs (8 atoms, 300 k-points): from 9 s (bands at 320 k-points) to 27 s (bands at 1,088 k-points) on 16 vCPUs, summing to 2.6 min.", "BoltzTraP2, band interpolation and Boltzmann transport, 4 runs (8 atoms, 6 bands): from 4 s (96 irreducible k-points) to 18 s (1,557 irreducible k-points) on 4 vCPUs (AMD EPYC), summing to 34 s.", "BoltzTraP2, band interpolation and Boltzmann transport (8 atoms, 6 bands, 4,351 irreducible k-points): 57 s on 32 vCPUs (AMD EPYC).", "Together these used 76 vCPU-minutes."]}}